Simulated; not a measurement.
{"formula": "Tl2Po3", "space_group": "C2/c", "property": "electric field gradients and quadrupole couplings", "method": {"name": "r²SCAN+rVV10", "program": "dft", "known_error": "In our tests on 74 crystals, 83 quadrupole couplings of various elements lay typically 10% from the measured ones, and within 25% four times in five, though small ones can be far off."}, "notes": ["The gradients are for atoms at rest. Vzz is the tensor's principal value of largest size. A site's number counts its element's sites in the structure's order.", "Spin–orbit coupling is left out, which can move the gradients at and beside Tl and Po. In our tests it moved some heavy elements' by next to nothing, and Bi's in Bi₂Se₃ by over half.", "The remaining notes are on the crystal's structure and ground state.", "Nearly all the compounds of Po from which the hull is built are copies of like elements' compounds, so a missing competing phase is likelier than usual.", "Without spin–orbit coupling, the gap in r²SCAN+rVV10 of a compound of Pb, Bi or Po can be far wider than the real one, as it is in PbTe and Bi₂Te₃.", "With spin–orbit coupling a gap in r²SCAN+rVV10 is usually too narrow, so it needn't be nearer the real one than the gap without."], "caution": "Some of these results are doubtful; see the notes after them.", "structure": {"cell": {"a": 13.592, "b": 6.591, "c": 8.28, "beta": 105.2}, "sites": [["Tl", "8f", 0.1061, 0.1464, 0.439], ["Po", "4e", 0, 0.6402, 0.25], ["Po", "8f", 0.1791, 0.3647, 0.0843]], "relaxed_in": "r²SCAN+rVV10", "starting_structure": "a guess, made by putting other elements into another crystal's structure, with its cell estimated from like compounds, by learned potentials and a fit to DFT's volumes"}, "values": {"sites": {"Tl": {"Vzz_1e21_V_per_m2": 6.66, "asymmetry": 0.88}, "Po1": {"Vzz_1e21_V_per_m2": 154, "asymmetry": 0.06, "Vzz_axis": "towards a neighbouring Po"}, "Po2": {"Vzz_1e21_V_per_m2": 97.2, "asymmetry": 0.74, "Vzz_axis": "towards a neighbouring Po"}}}, "ground_state": {"method": "r²SCAN+rVV10", "program": "dft", "energy_above_hull_meV_per_atom": 8, "magnetic_order": "none"}, "notes_on_the_results": {"notes": ["By Löwdin's projections, Po1's p orbital along the axis of Vzz holds 1.00 electrons, and the two across it 1.52 each on average; Po2's p orbital along the axis of Vzz holds 1.12 electrons, and the two across it 1.46 each on average. These counts move charge from anions to cations, so they compare only between sites with like neighbours, and to about 0.03 electron. In our tests such counts followed large changes of a gradient, but not always those of about 10%.", "We haven't compared a gradient at Tl, Po1 and Po2 with measurement, so the known error doesn't cover it.", "Where the asymmetry is near 1, Vzz's sign and axis say little.", "The remaining notes are on the crystal's structure and ground state.", "Spin–orbit coupling takes the ground state's density of states at the Fermi level from 0.00 to 0.02 per eV per atom."]}, "run_times": {"this_property": ["r²SCAN+rVV10 single point with electric field gradients (10 atoms, 120 k-points): 16 s on 16 vCPUs (Intel Xeon).", "r²SCAN+rVV10 single point (10 atoms, 120 k-points): 12 s on 16 vCPUs (Intel Xeon).", "Together these used 7.5 vCPU-minutes."]}}